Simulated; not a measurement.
{"formula": "KCuTiS3", "space_group": "P2_1/m", "property": "Bader charges", "method": {"name": "r²SCAN, with Bader's analysis of the density", "program": "our DFT code", "known_error": "In our tests on over 100 crystals, our DFT code's and VASP's mean charges of an element differed by 0.01 e in the median, and by about 0.3 e at most, in perchlorates, where our DFT code's match a calculation with all the electrons."}, "notes": ["Sites are numbered by element in the order of the structure's list, and are given only where an element's atoms differ by 0.05 e or more.", "A Bader charge is not an oxidation state: in a salt it's usually smaller, and in an alloy it also counts how the atoms share the space.", "Our own script averages the atoms' charges, and gives any maximum of the density on a bond between two like atoms of a non-metal or metalloid to those atoms.", "The remaining notes are on the crystal's structure and ground state.", "r²SCAN puts Cu's and Ag's filled d levels too high, so such a compound's gap is typically 0.6 to 1.1 eV too narrow, and can close."], "structure": {"cell": {"a": 8.223, "b": 3.621, "c": 9.027, "beta": 112.39}, "sites": [["K", "2e", 0.2298, 0.25, 0.2571], ["Cu", "2e", 0.0823, 0.25, 0.6044], ["Ti", "2e", 0.686, 0.25, 0.1618], ["S", "2e", 0.1231, 0.25, 0.8649], ["S", "2e", 0.5291, 0.25, 0.8608], ["S", "2e", 0.7714, 0.25, 0.4451]], "relaxed_in": "r²SCAN", "starting_structure": "a calculated one from the Alexandria database"}, "values": {"mean_charges_e": {"K": 0.83, "Cu": 0.46, "Ti": 1.86, "S": -1.05}, "charges_of_unlike_sites_e": {"S1": -1.07, "S2": -1.1, "S3": -0.98}, "mean_basin_volumes_Å3": {"K": 20.6, "Cu": 12.0, "Ti": 9.0, "S": 27.2}}, "ground_state": {"method": "r²SCAN", "program": "our DFT code", "energy_above_hull_meV_per_atom": 0, "magnetic_order": "none"}, "run_times": {"this_property": ["Our DFT code, r²SCAN single point with Bader charges (12 atoms, 144 k-points): 37 s on 4 vCPUs (Intel Xeon)."]}}